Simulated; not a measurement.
{"formula": "NaFeP2O7", "space_group": "P2_1/c", "property": "altermagnetism and spin splitting", "method": {"name": "r²SCAN+U (U = 2.5 eV on Fe)", "program": "dft", "known_error": "Its classing of a given order agreed with a second analysis for all 137 antiferromagnets in our tests, and r²SCAN overstated the largest splitting by 40% in the one metal that we set against photoemission (Yang et al., arXiv:2405.12575)."}, "notes": ["These values belong to the calculated collinear order, which may well not be the real one, and another order would have others.", "The remaining notes are on the crystal's structure and ground state.", "In our tests on oxides, the gap in r²SCAN with a U missed measured ones by 0.5 eV on average, and was about as often too wide as too narrow.", "r²SCAN+U can choose the wrong magnetic order, or give one to a crystal that really has none."], "caution": "Some of these results are doubtful; see the notes after them.", "values": {"is_altermagnet": true, "largest_spin_moment_within_a_sphere_μB": 4.05, "wave_type": "d", "mean_splitting_in_the_top_1_eV_of_filled_states_eV": 0.019, "mean_splitting_in_the_bottom_1_eV_of_empty_states_eV": 0.002, "largest_splitting_in_those_filled_states_eV": 0.091, "is_clearly_below_other_sorts_of_order": false, "best_other_order_less_best_altermagnet_meV_per_magnetic_atom": 0.3}, "structure": {"cell": {"a": 7.348, "b": 7.889, "c": 9.612, "beta": 111.89}, "sites": [["Na", "4e", 0.2121, 0.0217, 0.2088], ["Fe", "4e", 0.2411, 0.0083, 0.7501], ["P", "4e", 0.173, 0.7124, 0.955], ["P", "4e", 0.4259, 0.2459, 0.0433], ["O", "4e", 0.0334, 0.5848, 0.8523], ["O", "4e", 0.1343, 0.6058, 0.3969], ["O", "4e", 0.1947, 0.7048, 0.118], ["O", "4e", 0.3118, 0.2176, 0.8774], ["O", "4e", 0.3179, 0.1338, 0.6065], ["O", "4e", 0.3763, 0.6541, 0.9402], ["O", "4e", 0.486, 0.0835, 0.1349]], "relaxed_in": "r²SCAN+U (U = 2.5 eV on Fe)", "starting_structure": "a measured one from the Crystallography Open Database"}, "ground_state": {"method": "r²SCAN+U", "program": "dft", "energy_above_hull_meV_per_atom": 0, "magnetic_order": "antiferromagnetic"}, "notes_on_the_results": {"notes": ["In the calculated order, spins are parallel out to 4.89 Å, and opposed in all of the Fe–Fe pairs at 5.30 Å and in all at 5.48 Å. The real crystal's pattern can be another.", "It is an altermagnet, of d-wave type. No translation or inversion takes one spin's atoms to the other's, but a twofold screw rotation does. So the two spins' bands are split, with a sign that changes across two surfaces through Γ. Of the orders that were searched, the best that isn't an altermagnet lies within 0.5 meV per Fe of it, which is too close to rank. That compares the best order of each sort on the structure and k-points of the search's rougher runs, and so leaves out what each gains by relaxing. An order that alternates from cell to cell is no altermagnet. For each of the 7 distinct ways to double the cell, the one that is most like this order was also run, with no atom moved from this order's own relaxed structure. The lowest of those, which alternates across the (001) planes, lies 5.4 meV per Fe higher. The energy that is given for the best other order counts the lowest of the doubled cells too.", "The splittings leave out spin–orbit coupling, and are between each band and the same band of the other spin at its k-point. A mean splitting is over a mesh of 251 k-points that is skewed to keep off the planes where symmetry allows no splitting. The largest splitting found in the top 1 eV of the filled states is 0.091 eV, between −0.45 and −0.35 eV from the valence top, at a point near k = (0.42, 0.3, 0.25). Bands are paired in order of energy, which understates a splitting where they cross. Here k is in the reciprocal axes of the conventional cell."]}, "run_times": {"this_property": ["r²SCAN+U single point with band energies (44 atoms, 80 k-points, bands at 125 k-points, spin-polarised): 1.9 min on 16 vCPUs (AMD EPYC).", "r²SCAN+U single point, 8 runs (spin-polarised): from 35 s to 65 s (both of those: 88 atoms, 24 k-points) on 16 vCPUs (AMD EPYC), summing to 6.4 min.", "Together these used 2.2 vCPU-hours."]}}